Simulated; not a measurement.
{"formula": "CsPbBr3", "space_group": "Pm-3m", "property": "Bader charges", "method": {"name": "r²SCAN+rVV10, with Bader's analysis of the density", "program": "our DFT code", "known_error": "In our tests on over 100 crystals, our DFT code's and VASP's mean charges of an element differed by 0.01 e in the median, and by about 0.3 e at most, in perchlorates, where our DFT code's match a calculation with all the electrons."}, "notes": ["A Bader charge is not an oxidation state: in a salt it's usually smaller, and in an alloy it also counts how the atoms share the space.", "Our own script averages the atoms' charges, and gives any maximum of the density on a bond between two like atoms of a non-metal or metalloid to those atoms.", "The values leave out spin–orbit coupling.", "The remaining notes are on the crystal's structure and ground state.", "A real form can lie above another if it is made at high pressure or temperature. DFT can also misrank two forms, as r²SCAN puts rutile above anatase, and hcp Co above bcc.", "Without spin–orbit coupling, the gap in r²SCAN+rVV10 of a compound of Pb, Bi or Po can be far wider than the real one, as it is in PbTe and Bi₂Te₃.", "With spin–orbit coupling a gap in r²SCAN+rVV10 is usually too narrow, so it needn't be nearer the real one than the gap without."], "caution": "The crystal's structure or ground state is in some doubt; see the notes after the results.", "values": {"mean_charges_e": {"Cs": 0.89, "Pb": 1.18, "Br": -0.69}, "mean_basin_volumes_Å3": {"Cs": 45.4, "Pb": 23.7, "Br": 43.8}}, "structure": {"cell": {"a": 5.882}, "sites": [["Cs", "1a", 0, 0, 0], ["Pb", "1b", 0.5, 0.5, 0.5], ["Br", "3c", 0, 0.5, 0.5]], "relaxed_in": "r²SCAN+rVV10", "starting_structure": "a calculated one from the Materials Project"}, "ground_state": {"method": "r²SCAN+rVV10", "program": "our DFT code", "energy_above_hull_meV_per_atom": 36, "magnetic_order": "none"}, "notes_on_the_results": {"notes": ["The remaining notes are on the crystal's structure and ground state.", "The crystal lies 36 meV per atom above another structure of this formula, one from the Materials Project in space group Pnma."]}, "run_times": {"this_property": ["Our DFT code, r²SCAN+rVV10 single point with Bader charges (5 atoms, 256 k-points): 6 s on 4 vCPUs (AMD EPYC)."]}}